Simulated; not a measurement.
{"formula": "MgCrSF5", "space_group": "P-1", "property": "effective masses", "method": {"name": "r²SCAN+U without spin–orbit coupling or phonons, as the bare bands' conductivity masses, averaged over each edge's carriers at 300 K", "program": "The DFT code and BoltzTraP2 26.3.1", "known_error": "We have no test on magnets, whose masses depend strongly on the functional and the U."}, "notes": ["A carrier's mass is the harmonic mean over directions.", "The distance to the next band is the least at one k-point, among the states within 0.1 eV of the edge.", "The moments are held in their order, which a real crystal may have lost at 300 K. Another order, even of nearly the same energy, can halve or double a heavy mass.", "Values are capped at 50 mₑ. A heavier mass is only rough, and the interpolation's noise can make it far too light.", "These masses can depend strongly on the U, and with the same U two codes differed by a quarter in one of our tests. Real carriers in such a crystal may hop as small polarons, which are left out.", "The remaining notes are on the crystal's structure and ground state.", "In our tests on five chlorides and bromides, the gap in r²SCAN with a U was up to 1.5 eV too narrow. We have tested no fluoride, whose gap may be several eV too narrow.", "r²SCAN+U can choose the wrong magnetic order, or give one to a crystal that really has none."], "caution": "Some of these results are doubtful; see the notes after them.", "structure": {"cell": {"a": 5.456, "b": 6.394, "c": 7.351, "alpha": 109.01, "beta": 92.08, "gamma": 114}, "sites": [["Mg", "2i", 0.2886, 0.5563, 0.4111], ["Cr", "1a", 0, 0, 0], ["Cr", "1b", 0, 0, 0.5], ["S", "2i", 0.4837, 0.1446, 0.0101], ["F", "2i", 0.0249, 0.7036, 0.4921], ["F", "2i", 0.0457, 0.9306, 0.2322], ["F", "2i", 0.0734, 0.3323, 0.1485], ["F", "2i", 0.3855, 0.1638, 0.6035], ["F", "2i", 0.4907, 0.632, 0.6653]], "relaxed_in": "r²SCAN+U (U = 1 eV on Cr)", "starting_structure": "a calculated one from the Alexandria database"}, "values": {"electron_mass_mₑ": 1.8, "electron_masses_by_direction_mₑ": {"at 9° from [011]": 0.82, "at 24° from [101]": 3.0, "at 19° from [110]": 8.1}, "electron_density_of_states_mass_mₑ": 2.4, "effective_density_of_conduction_states_at_300_K_per_cm3": 9.1e+19, "distance_to_the_next_conduction_band_of_its_spin_eV": 0.04, "hole_mass_mₑ": 1.3, "hole_masses_by_direction_mₑ": {"along a": 0.42, "at 23° from [01−1]": "over 50", "at 19° from the normal to the ab plane": "over 50"}, "hole_density_of_states_mass_mₑ": 5.9, "effective_density_of_valence_states_at_300_K_per_cm3": 3.6e+20, "distance_to_the_next_valence_band_of_its_spin_eV": 0.75}, "ground_state": {"method": "r²SCAN+U", "program": "dft", "energy_above_hull_meV_per_atom": 186, "magnetic_order": "antiferromagnetic"}, "notes_on_the_results": {"notes": ["Holes: 0.42 mₑ along a, 84 at 23° from [01−1] and 120 at 19° from the normal to the ab plane, with a harmonic mean of 1.26. Their density-of-states mass, with all bands and valleys, is 5.93 mₑ. At the edge's own wavevector, the next band of its spin lies 0.85 eV lower. Among the states within 0.1 eV of the edge, that vertical distance falls to about 0.75 eV.", "The gap of these bands, 1.14 eV, is well under HSE06's, 2.04, but HSE06 can overstate the gaps of such compounds, so either may be the nearer.", "The magnetic cell is twice as large as the crystal's primitive cell. That folds the bands, so the next band can be the same one, brought from another wavevector.", "The remaining notes are on the crystal's structure and ground state.", "The crystal's relaxation began in space group P1 with 16 atoms in the primitive cell, and ended within 0.03 Å of the higher symmetry of space group P-1."]}, "run_times": {"this_property": ["r²SCAN+U single point with band energies, 5 runs (32 atoms, 108 k-points, spin-polarised): from 2.1 min (bands at 71 k-points) to 4.6 min (bands at 320 k-points) on 16 vCPUs (AMD EPYC), summing to 17 min.", "BoltzTraP2, band interpolation and Boltzmann transport (32 atoms, 6 bands, 604 irreducible k-points): 6 s on 4 vCPUs (Intel Xeon).", "Together these used 4.6 vCPU-hours."]}}